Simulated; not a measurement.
{"formula": "Ca2YZn", "space_group": "P4mm", "property": "magnetic moments under pressure", "method": {"name": "r²SCAN, from cells of slightly less and more volume with the shape and atoms relaxed, at 0 K", "program": "dft", "known_error": "In our tests of r²SCAN on three strongly magnetic metals, the net moment's fall with pressure was within 12% of the measured one in two of them, but three times too small in YFe₂, and in 29 crystals whose d ln m/d ln V was 1 or more, another meta-GGA found no magnetic order in half, and typically differed by a factor of two in the rest."}, "caution": "The crystal's structure or ground state is in some doubt; see the notes after the results.", "structure": {"cell": {"a": 3.658, "c": 9.47}, "sites": [["Ca", "1a", 0, 0, 0], ["Ca", "1b", 0.5, 0.5, 0.3329], ["Y", "1a", 0, 0, 0.6337], ["Zn", "1b", 0.5, 0.5, 0.799]], "relaxed_in": "r²SCAN", "starting_structure": "a calculated one from the Alexandria database"}, "values": {"log_moment_slope_with_log_volume": 0.74, "hydrostatic_bulk_modulus_GPa": 29.5}, "ground_state": {"method": "r²SCAN", "program": "dft", "energy_above_hull_meV_per_atom": 60, "magnetic_order": "ferromagnetic"}, "notes_on_the_results": {"notes": ["With 2% less and more volume (steps of 0.02 in ln V), and the shape and atoms relaxed, in the same magnetic order, the pressure changes by +0.61 and −0.57 GPa, which is a bulk modulus of 29.5 GPa. Each 1% of volume changes a by 0.30% and c by 0.39%.", "The integral of the spin density's size, which is 0.31 μB per atom, changes by −1.50% when squeezed and by +1.48% when stretched, so d ln m/d ln V is 0.74. The net moment changes by −0.014 and +0.014 μB per formula unit.", "The remaining notes are on the crystal's structure and ground state.", "DFT often gives a metal weak moments that the real one lacks, so this one's may not be real."]}, "run_times": {"this_property": ["r²SCAN relaxation in a fixed cell, 5 runs (4 atoms, 1,620 k-points, spin-polarised): from 29 s (1 step) to 98 s (4 steps) on 16 vCPUs (Intel Xeon), summing to 4.2 min."]}}